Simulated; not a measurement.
{"fragment": "MoN(CO)2", "formula": "MoC2NO2", "face": "β-Mo₂N(001)", "about": "Part of a network of reactions for the thermal atomic layer deposition of Mo2N on itself. The slab was cut from the crystal at rev-vdW-DF2's lattice (a = 4.244, c = 7.987 Å), and is 10.3 Å thick, with its lowest 67% of atoms held and Mo and N outermost. In rev-vdW-DF2 it had the lowest surface energy of 12 endings with the film's own formula, of 8 low-index faces that aren't polar, each in its smallest cell. In rev-vdW-DF2's tests of this slab with Cl, CO and an adatom, a finer k-mesh than the energies' moved an energy of adsorption by up to 0.03 eV (1.3%), a wider cell (where the site was the same) by 0.01 eV (0.4%), and more held layers by 0.01 eV (0.6%), where the percentages are of those energies' mean size. In rev-vdW-DF2 3.5% of the bulk crystal's phonon modes are imaginary, down to 125i cm⁻¹, so it may distort, though this slab didn't. By that functional's static energies this ending would take up more N wherever the film is stable, so a lone fragment here binds to a face that would probably be partly covered. Vibrations are taken on a rigid slab, so by the reduced mass the stretch of a bond to one of its N, other than H's, can be a quarter or more too low. The film is taken to be this form of the crystal, though it may grow in another, or be amorphous.", "method": "Plane-wave PAW DFT. rev-vdW-DF2 made the structures and vibrations, from starts that learned potentials proposed, and r²SCAN+rVV10, optB88-vdW and RPBE are single points on those structures. optB88-vdW is close kin to rev-vdW-DF2, so their agreement shows little, and RPBE has no dispersion, so it binds large fragments too weakly. A star marks what is adsorbed. Each fragment is alone in its cell on a clean face, where a film that grows is crowded and rough. Energies are electronic, with no zero-point energy unless they say so. The slab is Mo72N36, with its lowest 72 atoms held, in a cell of 1.08 nm² by 27.5 Å, with a dipole correction. Its k-mesh is 2×2 shifted for structures and 3×3 shifted for energies, which are extrapolated from a Gaussian smearing of 0.2 eV. Each energy had a search for lower electronic states. rev-vdW-DF2's also tested for a magnet, and the other methods have spin only where it found one. Free molecules and solids were relaxed in rev-vdW-DF2 too, in cells and meshes of their own, and each method has one cutoff for them and the slab. Atoms count as bonded within 1.22 times the sum of their covalent radii plus 0.1 Å, and hollows of different stacking aren't told apart. Wavenumbers are with the slab held still, so by the reduced mass the stretch of a bond to one of its atoms is too low, by up to about half where that atom is much the lighter.", "search": "The learned potential PET-MAD relaxed 112 starts, which were made by docking it at random sites. It then tried 96 changes to the lowest. Another learned potential relaxed 144 more starts. DFT relaxed 5 of the proposed structures.", "known_errors": ["Against 9 binding energies of H, O and small molecules on Ru, Rh and Ir, derived from measurements, the mean absolute error was 0.33 eV (29% of the mean size) in rev-vdW-DF2, 0.49 (43%) in r²SCAN+rVV10, 0.33 (29%) in optB88-vdW and 0.29 (25%) in RPBE. In rev-vdW-DF2, all of them were too strong. RPBE's error is mostly that of NH₃ and two alkanes, which it binds too weakly or not at all. In rev-vdW-DF2, 7 differences between them of over 0.2 eV (0.61 on average) were 25% off, and 100% had the right sign. So rev-vdW-DF2 missed our pass mark (0.2 eV and 25%, with differences under 50% off and 85% right in sign). Trends between faces are barely tested. No measured case had a halogen, a precursor or a large ligand, or was on Mo or a compound.", "In all 26 whole reactions that were checked against tabulated enthalpies (of metal halides, carbonyls and RuO₄), all four methods put the way from the gaseous precursor to the film too far uphill, by a mean 1.6 to 1.9 eV a molecule (47% to 57% of the mean size). Their spread doesn't show this error, and how it's shared among the steps is unknown.", "A random 75 early fragments were searched again, about three times as hard and from another seed. In rev-vdW-DF2 that found a state over 0.1 eV lower (3% of a mean formation energy) in 6 of them, by at most 0.8 eV. The larger ones among them had had about 50 to 65 starts on PET-MAD, where later ones have 112."], "first_starts_that_became_something_else_on_PET-MAD": {"MoN(CO)* + CO*": 2}, "formation_energy_eV": {"reaction": "Mo(solid) + 2 CH4(g) + 2 H2O(g) + NH3(g) → MoN(CO)2* + 7.5 H2(g)", "rev-vdW-DF2": 2.61, "r²SCAN+rVV10": 2.89, "optB88-vdW": 2.31, "RPBE": 4.17, "range": "1.86 eV, 62% of their mean size (0.58 eV without RPBE)", "signs": "agree"}, "in_rev-vdW-DF2": {"bonded": "Mo to 4 Mo and 1 N; C to 1 Mo (×2); O to 1 Mo; N to 2 Mo", "bonds_to_the_slab_Å": {"Mo1–N(s)": [2.03], "Mo1–Mo(s)": [2.69, 2.77, 2.89, 3.09], "C2–Mo(s)": [1.96], "C4–Mo(s)": [2.18], "O5–Mo(s)": [2.2], "N6–Mo(s)": [2.04, 2.14]}, "own_bonds_Å": {"Mo1–C2": 2.21, "Mo1–O3": 2.27, "C2–O3": 1.23, "Mo1–C4": 2.01, "C4–O5": 1.26, "Mo1–N6": 1.9}, "bader_charge_e": -1.52, "bader_charges_e": {"Mo1": 1.44, "C2": 0.29, "O3": -1.12, "C4": 0.19, "O5": -1.15, "N6": -1.18}, "work_function_eV": {"clean": 4.15, "with_it": 4.66}, "d_band_centre_of_the_bonded_atoms_when_clean_eV": -0.31, "largest_move_of_a_slab_atom_Å": 0.42, "wavenumbers_cm-1": "77 125 144 167 224 244 273 321 367 395 416 422 444 465 585 634 1358 1552", "poses_and_their_eV_above_it_on_the_structures_mesh": [["Mo to 4 Mo and 1 N; C to 1 Mo (×2); O to 1 Mo; N to 2 Mo", 0.0], ["Mo to 4 Mo and 1 N; C to 1 Mo; O to 1 Mo; N to 2 Mo", 0.41], ["Mo to 4 Mo and 1 N; C to 2 Mo (×2); O to 2 Mo (×2); N to 2 Mo", 0.47], ["Mo to 4 Mo and 1 N; C to 2 Mo (×2); O to 2 Mo (×2); N to 1 Mo", 0.48]], "structure_Å": "Mo1 0.00 0.00 1.58; C2 1.65 1.44 1.91; O3 1.19 1.26 3.04; C4 -1.90 0.64 1.50; O5 -3.14 0.72 1.72; N6 0.29 -1.85 1.27; Mo(s) -1.16 1.38 -0.41; Mo(s) 1.76 -1.72 -0.28; N(s) 0.45 -0.02 -0.40; Mo(s) -1.15 -1.81 -0.18; Mo(s) 1.91 1.45 -0.03; Mo(s) -4.03 1.29 -0.21"}, "doubts": ["Some of these results are doubtful; see the notes after them."], "notes_on_the_results": {"doubts": ["In DFT 1 of its 5 starts didn't stay whole, and the lowest of those became MoN(CO)* + CO*, so this minimum may be a high and short-lived one, whose energy is no guide to how strongly the face binds it."]}, "run_times": ["a search for a fragment's poses with the learned potential PET-MAD (114 atoms): 1,492 s on 16 vCPUs (AMD EPYC).", "relaxations with a learned potential, and not DFT (114 atoms): 25 s on one shared H100.", "rev-vdW-DF2 relaxation of a slab, 6 runs (108 to 114 atoms): 56 to 644 s each on 16 vCPUs (AMD EPYC, Intel Xeon).", "rev-vdW-DF2 single point on a slab, with a search for lower electronic states, 3 runs (108 to 114 atoms): 31 to 1,487 s each on 16 vCPUs (AMD EPYC, Intel Xeon).", "r²SCAN+rVV10 single point on a slab, with a search for lower electronic states, 2 runs (108 to 114 atoms): 227 to 699 s each on 16 vCPUs (AMD EPYC, Intel Xeon).", "optB88-vdW single point on a slab, with a search for lower electronic states, 2 runs (108 to 114 atoms): 95 to 106 s each on 16 vCPUs (AMD EPYC, Intel Xeon).", "RPBE single point on a slab, with a search for lower electronic states, 2 runs (108 to 114 atoms): 122 to 303 s each on 16 vCPUs (Intel Xeon).", "rev-vdW-DF2 force constants of an adsorbate by finite differences in the DFT code (114 atoms): 797 s on 16 vCPUs (AMD EPYC)."]}